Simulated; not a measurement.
{"what": "The passage of one Mg atom through monolayer h-BN with a 21.8° tilt boundary of pentagons and heptagons, with B–B bonds.", "series": ["Metals through monolayer h-BN with a 21.8° tilt boundary of pentagons and heptagons, with B–B bonds (the metal changes)", "Mg through openings in monolayer h-BN (the opening changes)"], "method": "Plane-wave PAW DFT in our DFT code, with a smooth cutoff about 510 eV, Gaussian smearing of 0.01 eV, a dipole correction and a search for lower electronic states at each minimum and top. Structures, and every value that names no other method, are from r²SCAN+rVV10 on Γ alone, at its own lattice constant. The values of HSE06+rVV10, rev-vdW-DF2, RPBE are single points at those structures, and not their own minima or saddles. HSE06's rVV10 has our DFT code's own fitted damping. RPBE has no dispersion. The periodic cell is neutral, with one guest, and the sheet free-standing, with no substrate, metal film or field. Energies are static, with no zero-point or thermal terms, and with collinear spin and no spin–orbit coupling.", "search": "The learned potential PET-MAD-S 1.6 proposed the structures: it dropped the atom on up to ten spots of each face (or of one, where they're alike) and put it at 16 random places in the sheet, all within 2.3 Å of the defect's middle, and relaxed 15 ways through, of which 1 had its minima relaxed in DFT. The minima and tops given here were then relaxed in r²SCAN+rVV10, with every atom free and the cell fixed, the tops by a climbing elastic band. The atom was also dropped into the widest channel in r²SCAN+rVV10 itself. The path is the lowest over all those hops, which may be joined through copies by symmetry. Hops that looked far lower than the highest weren't climbed. No path was tried on which the atom stays behind in place of one of the sheet's, so a lower route may exist.", "lab_check": "The barriers are unchecked, as we found no measured one for a metal's passage through a known opening. Against related measurements, mostly on supported sheets or bulk crystals, r²SCAN+rVV10 missed two of our marks. Taking a top under the free atom's energy plus 0.3 eV as passable, it gave 4 of 5 reported outcomes (3 of them inferred with DFT's help), but not the only one that was blocked, Au at bilayer silica. For K on graphene it gave a binding 46% (0.46 eV) stronger, and a height just over 7% lower, than those on graphite, against marks of 25% and 7%. It met our marks on 6 bond lengths in graphene's holes (1.2% off on average; 4 are EXAFS fits of N-doped carbon powders) and on adatoms' sites and magnetism (5 of 6 right, but not Co's site).", "known_errors": "The search can miss a lower path or minimum. A second one, with other random starts and twice the effort, moved 5 of 58 random cases' barriers by over 0.1 eV: one down by 0.4 eV (53%), and four up by 8 to 14%. Another learned potential led DFT to a barrier over 0.1 eV lower in 2 of 27 (by 4 to 5%), and to such a deeper minimum in 1 of 28 (by 7% of its binding). Cells about twice as large moved 10 barriers by 0.05 eV on average (1.5% of their mean, but 45% of the smallest), and their binding energies by up to 7%, though the cases that depend most on the k-mesh weren't among them. In 4 cases VASP, on the same structures, differed by up to 0.02 eV in the barrier (at most 8%) and up to 0.13 eV in the binding energy (29% of that one).", "definitions": "A minimum counts if the guest has pulled none of the sheet's atoms from its place and lies within 3.1 Å of the defect's axis, or else only where no other was found. A landing is the lowest such one that an atom dropped from that side relaxed into, which can lie within the sheet, or at which the proposed paths stopped at over 0.5 Å from the middle on that side, if the way from there has the same top. A barrier is the path's top over that landing, so it leaves out the energy to get away again afterwards. The binding energy is the free atom's and the empty sheet's, less that of the deepest minimum that counts, which needn't lie on the path. A height is over the sheet's middle plane, as that lies about the atom. The solid metal is hcp Mg.", "empty_sheet": {"cell": "B48N48", "unstrained_lattice_constant_A": 2.499, "faces_are_alike": false, "widest_straight_channel_radius_to_the_nuclei_A": 1.59, "buckling_A": 2.13, "cell_moment_muB": {"r²SCAN+rVV10": 0.0, "HSE06+rVV10": 0.0, "rev-vdW-DF2": 0.0, "RPBE": 0.0}, "highest_filled_and_lowest_empty_level_from_the_upper_vacuum_eV": {"r²SCAN+rVV10": [-5.38, -2.05], "HSE06+rVV10": [-5.95, -1.81]}, "about": "The cell holds two opposed boundaries, 9.7 Å apart, and its sides were relaxed before the guest came. The second has the other element's like bonds, and the levels can be its."}, "free_atom_moment_muB": {"r²SCAN+rVV10": 0.0, "HSE06+rVV10": 0.0, "rev-vdW-DF2": 0.0, "RPBE": 0.0}, "energies": {"barrier_from_above_eV": {"r²SCAN+rVV10": 4.59, "HSE06+rVV10": 4.86, "rev-vdW-DF2": 4.82, "RPBE": 4.74}, "barrier_from_below_eV": {"r²SCAN+rVV10": 4.53, "HSE06+rVV10": 4.83, "rev-vdW-DF2": 4.78, "RPBE": 4.67}, "binding_energy_eV": {"r²SCAN+rVV10": 0.24, "HSE06+rVV10": 0.23, "rev-vdW-DF2": 0.24, "RPBE": 0.01}, "top_over_the_free_atom_eV": {"r²SCAN+rVV10": 4.35, "HSE06+rVV10": 4.63, "rev-vdW-DF2": 4.59, "RPBE": 4.73}, "deepest_minimum_over_the_solid_metal_eV": {"r²SCAN+rVV10": 1.57}, "top_over_the_solid_metal_eV": {"r²SCAN+rVV10": 6.16}, "deepest_minimum_over_an_adatom_on_the_perfect_sheet_eV": {"r²SCAN+rVV10": -0.1, "HSE06+rVV10": -0.07, "rev-vdW-DF2": -0.09, "RPBE": -0.07}, "top_over_an_adatom_on_the_perfect_sheet_eV": {"r²SCAN+rVV10": 4.49, "HSE06+rVV10": 4.8, "rev-vdW-DF2": 4.74, "RPBE": 4.67}}, "agreement": {"barrier_from_above": "The 4 functionals span 0.27 eV (6% of r²SCAN+rVV10's value), and agree on the sign.", "binding_energy": "The 4 functionals span 0.23 eV (96% of r²SCAN+rVV10's value), and agree on the sign.", "top_over_the_free_atom": "The 4 functionals span 0.38 eV (9% of r²SCAN+rVV10's value), and agree on the sign."}, "rates": {"about": "log₁₀ of the passages a second of an atom at the upper landing, by Arrhenius's law with an assumed, and not calculated, attempt frequency of 10¹³ per second. It leaves out getting away on the far side, and the atom's leaving by easier ways.", "at_100_C": {"r²SCAN+rVV10": -49.0, "HSE06+rVV10": -52.6, "rev-vdW-DF2": -52.1, "RPBE": -51.0, "spread_in_decades": 3.6}, "at_400_C": {"r²SCAN+rVV10": -21.4, "HSE06+rVV10": -23.4, "rev-vdW-DF2": -23.1, "RPBE": -22.5, "spread_in_decades": 2.0}}, "landing_from_above": {"height_A": 2.96, "nearest_neighbours_A": {"B": [2.92, 2.93]}, "guest_hirshfeld_moment_muB": 0.0, "guest_bader_charge_e": 0.26, "largest_move_of_a_sheet_atom_A": 0.08, "cell_moment_muB": {"r²SCAN+rVV10": 0.0, "HSE06+rVV10": 0.0, "rev-vdW-DF2": 0.0, "RPBE": 0.0}, "highest_filled_and_lowest_empty_level_from_the_upper_vacuum_eV": {"r²SCAN+rVV10": [-4.54, -2.38], "HSE06+rVV10": [-4.77, -2.17]}}, "landing_from_below": {"height_A": -3.44, "nearest_neighbours_A": {"B": [3.79, 3.8, 3.84], "N": [3.88, 3.88]}, "guest_hirshfeld_moment_muB": 0.0, "guest_bader_charge_e": 0.08, "largest_move_of_a_sheet_atom_A": 0.06, "cell_moment_muB": {"r²SCAN+rVV10": 0.0, "HSE06+rVV10": 0.0, "rev-vdW-DF2": 0.0, "RPBE": 0.0}, "highest_filled_and_lowest_empty_level_from_the_upper_vacuum_eV": {"r²SCAN+rVV10": [-4.8, -2.12], "HSE06+rVV10": [-5.03, -1.89]}}, "top_of_the_path": {"height_A": 0.29, "nearest_neighbours_A": {"N": [1.84, 2.19], "B": [2.0, 2.19, 2.23, 2.29]}, "guest_hirshfeld_moment_muB": 0.0, "guest_bader_charge_e": 1.64, "sheet_bonds_opened": ["B–N from 1.52 to 3.41 Å"], "largest_move_of_a_sheet_atom_A": 1.58, "cell_moment_muB": {"r²SCAN+rVV10": 0.0, "HSE06+rVV10": 0.0, "rev-vdW-DF2": 0.0, "RPBE": 0.0}, "highest_filled_and_lowest_empty_level_from_the_upper_vacuum_eV": {"r²SCAN+rVV10": [-3.84, -2.93], "HSE06+rVV10": [-4.37, -2.7]}, "energy_of_bending_the_sheet_alone_eV": 7.19}, "path": {"about": "From above to below, in r²SCAN+rVV10. Energies count from the landing from above, and the images' include the smearing's entropy.", "steps": [{"minimum_eV": 0.0, "height_A": 2.96, "nearest_neighbours_A": {"B": [2.92, 2.93]}}, {"hop": "climbed", "top_eV": 4.59, "images_height_A": [2.96, 2.97, 3.02, 1.91, 0.29, -2.07, -3.58, -3.56, -3.6], "images_eV": [0.0, 0.08, 0.29, 2.9, 4.59, 2.15, 0.25, 0.09, 0.09], "images_cell_moment_muB": [0, 0, 0, 0, 0, 0, 0, 0, 0]}, {"minimum_eV": 0.09, "height_A": -3.6, "nearest_neighbours_A": {"B": [3.69]}}, {"hop": "not climbed, as it looked far lower than the highest"}, {"minimum_eV": 0.06, "height_A": -3.44, "nearest_neighbours_A": {"B": [3.79, 3.8, 3.84], "N": [3.88, 3.88]}}], "crosses_this_far_from_the_axis_A": 0.6}, "structures": {"about": "Cartesian positions in Å, from r²SCAN+rVV10, of the guest and of 24 of the sheet's atoms about its way.", "cell": [[13.252, 0.0, 0.0], [0.0, 19.331, 0.0], [0.0, 0.0, 14.0]], "empty": ["N 2.84 1.18 1.08", "B 0.93 -3.14 0.40", "B 1.44 0.83 1.02", "B 1.44 -0.83 1.02", "N 0.45 -1.79 0.70", "B 3.67 0.00 1.03", "N 2.84 -1.18 1.08", "N 2.35 -3.44 0.35", "B 3.33 -2.42 0.64", "B -0.96 -1.41 0.66", "N -3.78 -1.18 1.08", "B -3.30 -2.42 0.64", "N -1.87 -2.55 0.48", "B -2.95 0.00 1.03", "N -1.51 0.00 0.80", "N -3.78 1.18 1.08", "B -3.30 2.42 0.64", "N 0.00 -4.20 0.11", "B -1.41 -3.88 0.17", "N -1.87 2.55 0.48", "B -1.41 3.88 0.17", "N 0.45 1.79 0.70", "B -0.96 1.41 0.66", "B 0.93 3.14 0.40"], "landing_from_above": ["Mg 0.75 -0.05 3.79", "N 2.85 1.17 1.13", "B 0.93 -3.13 0.33", "B 1.44 0.82 1.09", "B 1.44 -0.84 1.06", "N 0.45 -1.79 0.66", "B 3.68 -0.01 1.04", "N 2.85 -1.18 1.08", "N 2.35 -3.43 0.29", "B 3.33 -2.41 0.60", "B -0.96 -1.41 0.63", "N -3.78 -1.18 1.07", "B -3.30 -2.42 0.59", "N -1.87 -2.54 0.42", "B -2.95 -0.01 1.03", "N -1.51 0.00 0.80", "N -3.78 1.17 1.12", "B -3.30 2.41 0.68", "N 0.00 -4.18 0.03", "B -1.41 -3.88 0.10", "N -1.87 2.55 0.51", "B -1.41 3.88 0.21", "N 0.45 1.78 0.72", "B -0.96 1.40 0.68", "B 0.93 3.14 0.43"], "landing_from_below": ["Mg 2.36 0.05 -2.56", "N 2.84 1.17 1.12", "B 0.93 -3.14 0.36", "B 1.45 0.82 1.04", "B 1.44 -0.84 1.02", "N 0.45 -1.79 0.68", "B 3.68 -0.01 1.04", "N 2.84 -1.18 1.08", "N 2.35 -3.43 0.31", "B 3.33 -2.42 0.61", "B -0.96 -1.41 0.64", "N -3.78 -1.18 1.06", "B -3.30 -2.42 0.60", "N -1.87 -2.54 0.44", "B -2.95 -0.01 1.03", "N -1.51 0.00 0.80", "N -3.78 1.17 1.10", "B -3.30 2.42 0.68", "N 0.00 -4.19 0.06", "B -1.41 -3.88 0.12", "N -1.87 2.55 0.51", "B -1.41 3.89 0.22", "N 0.45 1.79 0.73", "B -0.96 1.40 0.68", "B 0.93 3.14 0.44"], "top_of_the_path": ["Mg -0.48 -0.41 0.70", "N 2.79 1.08 0.75", "B 1.01 -3.15 -0.74", "B 1.39 0.81 0.70", "B 1.47 -0.80 -0.22", "N 0.51 -1.79 -0.68", "B 3.66 0.01 0.31", "N 2.86 -1.06 -0.22", "N 2.43 -3.41 -0.67", "B 3.39 -2.35 -0.42", "B -0.99 -1.48 -0.91", "N -3.65 -1.17 0.74", "B -3.22 -2.33 -0.02", "N -1.86 -2.56 -0.57", "B -2.97 0.04 1.39", "N -1.66 0.30 1.92", "N -3.89 1.15 1.41", "B -3.39 2.48 1.37", "N 0.04 -4.21 -0.82", "B -1.38 -3.92 -0.69", "N -1.96 2.74 1.47", "B -1.46 4.02 1.09", "N 0.39 1.76 1.21", "B -1.11 1.59 1.62", "B 0.90 3.16 1.08"]}, "run_times": ["relaxation with r²SCAN+rVV10 in our DFT code (2 atoms): 4 s on 8 vCPUs (AMD EPYC).", "starting structures, relaxed by the learned potential PET-MAD-S 1.6 (96 atoms): 117 s on 4 vCPUs (AMD EPYC).", "relaxation with r²SCAN+rVV10 in our DFT code (96 atoms): 33 s on 16 vCPUs (AMD EPYC).", "r²SCAN+rVV10 relaxations in our DFT code, with searches for lower electronic states, 10 runs (96 to 97 atoms): 25 to 603 s each on 16 vCPUs (AMD EPYC, Intel Xeon).", "a search for resting places and paths, by the learned potential PET-MAD-S 1.6 (97 atoms): 862 s on 8 vCPUs (Intel Xeon).", "r²SCAN+rVV10 climbing elastic band in our DFT code, with a search for lower electronic states at its top (97 atoms): 432 s on 16 vCPUs (AMD EPYC).", "single points in our DFT code, with searches for lower electronic states, by r²SCAN+rVV10, rev-vdW-DF2, RPBE, 5 runs (1 to 97 atoms): 58 to 346 s each on 16 vCPUs (AMD EPYC, AMD EPYC 9755, Intel Xeon).", "HSE06+rVV10 single point in our DFT code, started from r²SCAN+rVV10's, with searches for lower electronic states, 3 runs (97 atoms): 24 to 40 s each on one H100.", "single points in our DFT code, with searches for lower electronic states, by r²SCAN+rVV10 (96 atoms): 174 s on 16 vCPUs (Intel Xeon).", "HSE06+rVV10 single point in our DFT code, started from r²SCAN+rVV10's, with searches for lower electronic states, 2 runs (1 to 96 atoms): 15 to 18 s each on one H200.", "r²SCAN+rVV10 relaxation of the solid metal in our DFT code (2 atoms): 10 s on 8 vCPUs (AMD EPYC)."]}